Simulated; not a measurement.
{"formula": "Rb2Be(SO4)2·2H2O", "space_group": "P2_1/c", "property": "band gap", "method": {"name": "HSE06, without phonons or spin–orbit coupling, but for the values that name the coupling", "program": "dft"}, "notes": ["Coordinates of k are in the reciprocal axes of the conventional cell."], "values": {"band_gap_eV": 6.99, "gap_type": "direct", "valence_top_at": "Γ", "conduction_bottom_at": "Γ", "least_direct_gap_eV": 6.99, "band_gap_with_spin_orbit_eV": 6.99}, "structure": {"cell": {"a": 11.373, "b": 11.908, "c": 7.413, "beta": 96.95}, "sites": [["Rb", "4e", 0.0923, 0.2378, 0.4854], ["Rb", "4e", 0.3921, 0.1026, 0.8434], ["Be", "4e", 0.2298, 0.5805, 0.9247], ["H", "4e", 0.0867, 0.5182, 0.7083], ["H", "4e", 0.1826, 0.5875, 0.6139], ["H", "4e", 0.2914, 0.7367, 0.4049], ["H", "4e", 0.4039, 0.6796, 0.9653], ["S", "4e", 0.1274, 0.5551, 0.2603], ["S", "4e", 0.3662, 0.1064, 0.3462], ["O", "4e", 0.0099, 0.5904, 0.3059], ["O", "4e", 0.137, 0.0672, 0.7597], ["O", "4e", 0.1382, 0.6019, 0.0739], ["O", "4e", 0.1459, 0.5794, 0.727], ["O", "4e", 0.2223, 0.6045, 0.3916], ["O", "4e", 0.2764, 0.1811, 0.2502], ["O", "4e", 0.3037, 0.0316, 0.472], ["O", "4e", 0.32, 0.6855, 0.9117], ["O", "4e", 0.4225, 0.0361, 0.2203], ["O", "4e", 0.4525, 0.1728, 0.4672]], "relaxed_in": "r²SCAN", "starting_structure": "a calculated one from the Materials Project"}, "ground_state": {"method": "r²SCAN", "program": "dft", "energy_above_hull_meV_per_atom": 0, "band_gap_eV": 5.84, "magnetic_order": "none"}, "notes_on_the_results": {"notes": ["The valence bands are as high at the zone-boundary point k = (0.5, 0, 0), to within 0.01 eV.", "Spin–orbit coupling doesn't change the gap in r²SCAN on this structure, and so is taken not to change HSE06's."], "on_the_method": {"known_error": "In our tests on 19 crystals other than halides to which it gave over 6 eV, HSE06 missed the measured gap, mostly an edge of absorption, by 0.65 eV on average, and was usually too narrow."}}, "run_times": {"this_property": ["HSE06 single point with band energies (76 atoms, 6 k-points, bands at 6 k-points): 46 s on 32 vCPUs (AMD EPYC).", "r²SCAN+SOC single point with band energies (76 atoms, 12 k-points, with a search for the band edges over many further k-points): 81 s on 16 vCPUs (Intel Xeon).", "Together these used 46 vCPU-minutes.", "Of these, the runs added for a study of the band edges with spin–orbit coupling (methods run: r²SCAN+SOC) used 22 vCPU-minutes.", "A calculation may also rest on runs that weren't added for it."]}}